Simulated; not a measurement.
{"formula": "NaBaRhH6", "space_group": "F-43m", "property": "Bader charges", "method": {"name": "r²SCAN, with Bader's analysis of the density", "program": "our DFT code", "known_error": "In our tests on over 100 crystals, our DFT code's and VASP's mean charges of an element differed by 0.01 e in the median, and by about 0.3 e at most, in perchlorates, where our DFT code's match a calculation with all the electrons."}, "notes": ["A Bader charge is not an oxidation state: in a salt it's usually smaller, and in an alloy it also counts how the atoms share the space.", "Our own script averages the atoms' charges, and gives any maximum of the density on a bond between two like atoms of a non-metal or metalloid to those atoms.", "The remaining notes are on the crystal's structure and ground state.", "The gap in r²SCAN is typically 20 to 30% too narrow, by our tests."], "structure": {"cell": {"a": 7.775}, "sites": [["Na", "4a", 0, 0, 0], ["Ba", "4b", 0.5, 0.5, 0.5], ["Rh", "4c", 0.25, 0.25, 0.25], ["H", "24g", 0.0364, 0.25, 0.25]], "relaxed_in": "r²SCAN", "starting_structure": "a calculated one, made by putting other elements into a structure from the Materials Project or the Crystallography Open Database and relaxing it with the learned potential PET-OMat"}, "values": {"mean_charges_e": {"Na": 0.87, "Ba": 1.48, "Rh": 0.08, "H": -0.41}, "mean_basin_volumes_Å3": {"Na": 10.5, "Ba": 26.0, "Rh": 17.9, "H": 10.5}}, "ground_state": {"method": "r²SCAN", "program": "our DFT code", "energy_above_hull_meV_per_atom": 0, "magnetic_order": "none"}, "run_times": {"this_property": ["Our DFT code, r²SCAN single point with Bader charges (9 atoms, 7×7×7 k-mesh): 8 s on 4 vCPUs (Intel Xeon)."]}}